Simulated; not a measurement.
{"formula": "ErPuI6", "space_group": "R-3", "property": "Bader charges", "method": {"name": "r²SCAN+rVV10, with Bader's analysis of the density", "program": "our DFT code", "known_error": "In our tests on ten compounds of lanthanides with 4f in the core, our DFT code's charge on the lanthanide was 0.03 to 0.08 e higher than VASP's, and no other element's differed by more."}, "notes": ["A Bader charge is not an oxidation state: in a salt it's usually smaller, and in an alloy it also counts how the atoms share the space.", "Our own script averages the atoms' charges, and gives any maximum of the density on a bond between two like atoms of a non-metal or metalloid to those atoms.", "The values leave out spin–orbit coupling.", "The remaining notes are on the crystal's structure and ground state.", "Er is calculated as trivalent, with its 4f electrons held in the core, so their moment and levels are left out. Its PAW file is pslibrary's, regenerated with an added f projector that was set by agreement with VASP.", "A partly filled 5f shell has several states in r²SCAN, and a calculation can end in one that is up to 0.1 eV per atom above the lowest, with another gap and another ranking of the magnetic orders.", "r²SCAN puts the filled 5f levels of plutonium too high and the empty ones too low, so the real gap may be much wider than r²SCAN's, as it was by 1.5 to 2 eV in our tests of three dioxides.", "The ground state leaves out spin–orbit coupling, which may narrow its gap.", "r²SCAN+rVV10 can choose the wrong magnetic order, or give one to a crystal that really has none."], "caution": "The crystal's structure or ground state is in some doubt; see the notes after the results.", "structure": {"cell": {"a": 7.443, "c": 20.691}, "sites": [["Er", "3a", 0, 0, 0], ["Pu", "3b", 0, 0, 0.5], ["I", "18f", 0.0075, 0.3299, 0.7485]], "relaxed_in": "r²SCAN+rVV10", "starting_structure": "a calculated one from the Alexandria database"}, "values": {"mean_charges_e": {"Er": 1.92, "Pu": 1.78, "I": -0.62}, "mean_basin_volumes_Å3": {"Er": 16.4, "Pu": 22.9, "I": 48.5}}, "ground_state": {"method": "r²SCAN+rVV10", "program": "our DFT code", "energy_above_hull_meV_per_atom": 58, "magnetic_order_without_4f_moments": "antiferromagnetic", "kind_of_order_is_decided_in_this_method": false}, "notes_on_the_results": {"notes": ["The remaining notes are on the crystal's structure and ground state.", "The ground state's moments on plutonium are the spins alone, without the orbital moments that spin–orbit coupling brings. The real moments on plutonium, and their order, may be quite different, or they may vanish.", "The magnetic order is undecided, since the lowest states are too close to rank with confidence.", "In its magnetic order, a distortion strains the crystal by up to 0.4%, which is averaged out in the structure that is given."]}, "run_times": {"this_property": ["Our DFT code, r²SCAN+rVV10 single point with Bader charges (16 atoms, 64 k-points, spin-polarised): 14 min on 16 vCPUs (Intel Xeon)."]}}